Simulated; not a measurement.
{"formula": "La3CS2", "space_group": "Fddd", "property": "surface energy and work function", "of": {"face": "(0 0 1)", "termination": "half a plane of La2S2, with S at 1.99 Å, C at 2.08 Å, 2 La at 2.19 Å, 2 La at 3.95 Å, C at 4.06 Å, S at 4.15 Å and La2S2 at 6.11 Å beneath it as cut"}, "method": {"name": "r²SCAN on a slab", "program": "dft", "known_error": "In our r²SCAN tests, work functions were 0.2 eV too low on average and up to 0.7 (37 faces of 16 crystals), and five elements' mean surface energies within 21% of measurement; compounds' are untested."}, "notes": ["The surface stress is rough: in our test on one face of a metal, it went from 0.8 to 1.9 N/m with the mesh and the thickness.", "The cut leaves half of one plane on each side, and a face that ends in a whole plane can have very different values.", "The cut breaks 16.7 La–S (2.91 to 3.03 Å), 14.6 La–La (3.66 to 4.00 Å) and 4.2 La–C (2.75 Å) bonds per nm², for the two new faces together.", "The slab is bare and stoichiometric. A learned potential (PET-OMat) chose its cut and starting positions, from which r²SCAN relaxed it. A reconstruction may have been missed, and no other thickness was tried."], "structure": {"origin_choice": 2, "cell": {"a": 8.241, "b": 11.599, "c": 24.355}, "sites": [["La", "16e", 0.3473, 0.125, 0.125], ["La", "32h", 0.1124, 0.3619, 0.2139], ["C", "16g", 0.125, 0.125, 0.0408], ["S", "16g", 0.125, 0.125, 0.377], ["S", "16g", 0.125, 0.125, 0.5443]], "relaxed_in": "r²SCAN", "starting_structure": "a calculated one from the Alexandria database", "slab": {"atoms": 24, "thickness_A": 12.2, "surface_cell": {"a": 7.11, "b": 7.11, "gamma": 109.2}}}, "values": {"surface_energy_J_per_m2": 1.1, "work_function_eV": 2.42, "tensile_surface_stress_averaged_over_directions_N_per_m": 0.5, "outer_atoms_move_out_from_slab_middle_A": {"La": -0.36, "S": -0.09}}, "ground_state": {"method": "r²SCAN", "program": "dft", "energy_above_hull_meV_per_atom": 8, "magnetic_order": "none"}, "notes_on_the_results": {"notes": ["Another cut of this face gives 1.03 J/m², as the mean of its two sides."]}, "run_times": {"this_property": ["The learned potential PET-OMat, first guess at the structure, which DFT may not use (24 atoms): 7 s on 4 vCPUs (AMD EPYC).", "The learned potential PET-OMat, screening and relaxations of candidate slabs, 4 runs: from 61 s (at most 200 atoms, 1 face) to 2.5 min (at most 112 atoms, 13 faces) on 16 vCPUs, summing to 6.9 min.", "r²SCAN relaxation in a fixed cell, 4 runs (cell with vacuum): from 41 s (24 atoms, 36 k-points, 6 steps) to 2.2 min (48 atoms, 18 k-points, 6 steps) on 16 vCPUs, summing to 5.3 min.", "r²SCAN single point (48 atoms, 35 k-points, cell with vacuum): 5.2 min on 4 vCPUs (Intel Xeon Platinum 8488C).", "r²SCAN single point, 6 runs: from 30 s (24 atoms, 64 k-points, cell with vacuum) to 3.6 min (24 atoms, 420 k-points) on 16 vCPUs, summing to 12 min.", "Together these used 6.8 vCPU-hours.", "These runs were for 4 cuts of its faces together."]}}